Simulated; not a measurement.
{"fragment": "CH3NCCH2", "formula": "C3H5N", "face": "NiAl(110)", "about": "Part of a network of reactions for the thermal atomic layer deposition of NiAl on itself. The slab was cut from the crystal at rev-vdW-DF2's lattice (a = 2.881 Å), and is 6.2 Å thick, with its lowest 50% of atoms held and Al and Ni outermost. In rev-vdW-DF2 it had the lowest surface energy of 8 endings of 5 low-index faces that aren't polar, each in its smallest cell, at chemical potentials midway between those of the film's equilibria with its two neighbouring solids. In rev-vdW-DF2's tests of this slab with Cl, CO and an adatom, a finer k-mesh than the energies' moved an energy of adsorption by up to 0.02 eV (1.2%), a wider cell (where the site was the same) by 0.01 eV (1.1%), and more held layers by 0.04 eV (2.9%), where the percentages are of those energies' mean size.", "method": "Plane-wave PAW DFT. rev-vdW-DF2 made the structures and vibrations, from starts that learned potentials proposed, and r²SCAN+rVV10, optB88-vdW and RPBE are single points on those structures. optB88-vdW is close kin to rev-vdW-DF2, so their agreement shows little, and RPBE has no dispersion, so it binds large fragments too weakly. A star marks what is adsorbed. Each fragment is alone in its cell on a clean face, where a film that grows is crowded and rough. Energies are electronic, with no zero-point energy unless they say so. The slab is Al32Ni32, with its lowest 32 atoms held, in a cell of 0.94 nm² by 22.5 Å, with a dipole correction. Its k-mesh is 2×2 shifted for structures and 3×3 for energies, which are extrapolated from a Gaussian smearing of 0.2 eV. Each energy had a search for lower electronic states. rev-vdW-DF2's also tested for a magnet, and the other methods have spin only where it found one. Free molecules and solids were relaxed in rev-vdW-DF2 too, in cells and meshes of their own, and each method has one cutoff for them and the slab. Atoms count as bonded within 1.22 times the sum of their covalent radii plus 0.1 Å, and hollows of different stacking aren't told apart. Wavenumbers are with the slab held still, so by the reduced mass the stretch of a bond to one of its atoms is too low, by up to about half where that atom is much the lighter.", "search": "The learned potential PET-MAD relaxed 112 starts, which were made by docking it at random sites. It then tried 64 changes to the lowest. Another learned potential relaxed 144 more starts. DFT relaxed 2 of the proposed structures.", "known_errors": ["Against 9 binding energies of H, O and small molecules on Ru, Rh and Ir, derived from measurements, the mean absolute error was 0.33 eV (29% of the mean size) in rev-vdW-DF2, 0.49 (43%) in r²SCAN+rVV10, 0.33 (29%) in optB88-vdW and 0.29 (25%) in RPBE. In rev-vdW-DF2, all of them were too strong. RPBE's error is mostly that of NH₃ and two alkanes, which it binds too weakly or not at all. In rev-vdW-DF2, 7 differences between them of over 0.2 eV (0.61 on average) were 25% off, and 100% had the right sign. So rev-vdW-DF2 missed our pass mark (0.2 eV and 25%, with differences under 50% off and 85% right in sign). Trends between faces are barely tested. No measured case had a halogen, a precursor or a large ligand, or was on Mo or a compound.", "A random 75 early fragments were searched again, about three times as hard and from another seed. In rev-vdW-DF2 that found a state over 0.1 eV lower (3% of a mean formation energy) in 6 of them, by at most 0.8 eV. The larger ones among them had had about 50 to 65 starts on PET-MAD, where later ones have 112."], "adsorption_energy_eV": {"reaction": "CH3NCCH2(g) → CH3NCCH2*", "rev-vdW-DF2": -1.92, "r²SCAN+rVV10": -2.21, "optB88-vdW": -1.91, "RPBE": -0.7, "range": "1.51 eV, 90% of their mean size (0.30 eV without RPBE)", "signs": "agree"}, "formation_energy_eV": {"reaction": "3 CH4(g) + NH3(g) → CH3NCCH2* + 5 H2(g)", "rev-vdW-DF2": 3.18, "r²SCAN+rVV10": 3.48, "optB88-vdW": 3.12, "RPBE": 4.67, "range": "1.55 eV, 43% of their mean size (0.36 eV without RPBE)", "signs": "agree"}, "desorption": {"about": "Whole, by detailed balance with an ideal gas, assuming that every collision sticks with no barrier, on 15 sites a nm². It may react sooner. The adsorbate's atoms vibrate harmonically on a rigid slab, with imaginary modes and those under 50 cm⁻¹ raised to that, which understates the entropy of what is loosely bound.", "°C": [200, 300, 400], "rev-vdW-DF2_zero_point_change_on_adsorbing_eV": 0.06, "free_energy_of_adsorption_at_10_Pa_eV": {"rev-vdW-DF2": [-0.46, -0.16, 0.13], "r²SCAN+rVV10": [-0.74, -0.44, -0.15], "optB88-vdW": [-0.44, -0.14, 0.15]}, "log10_rate_constant_per_s": {"rev-vdW-DF2": [-0.8, 2.6, 5.0], "r²SCAN+rVV10": [-3.9, 0.1, 2.8], "optB88-vdW": [-0.6, 2.7, 5.1], "range": [3.3, 2.6, 2.3]}, "unbound_at_this_structure_or_too_weakly_bound_for_a_rate_in": ["RPBE"]}, "in_rev-vdW-DF2": {"bonded": "C to 1 Al; C to 1 Al and 1 Ni; N to 1 Al and 1 Ni", "bonds_to_the_slab_Å": {"C1–Al(s)": [2.22], "C4–Ni(s)": [1.93], "C4–Al(s)": [2.26], "N5–Al(s)": [1.94], "N5–Ni(s)": [2.11]}, "own_bonds_Å": {"C1–H2": 1.09, "C1–H3": 1.09, "C1–C4": 1.41, "C4–N5": 1.39, "N5–C6": 1.47, "C6–H7": 1.1, "C6–H8": 1.1, "C6–H9": 1.1}, "bader_charge_e": -1.31, "bader_charges_e": {"C1": -0.39, "H2": 0.04, "H3": 0.03, "C4": -0.0, "N5": -1.33, "C6": 0.3, "H7": 0.02, "H8": 0.01, "H9": 0.01}, "work_function_eV": {"clean": 4.89, "with_it": 4.29}, "d_band_centre_of_the_bonded_atoms_when_clean_eV": -1.53, "largest_move_of_a_slab_atom_Å": 0.21, "wavenumbers_cm-1": "132 155 185 228 242 290 301 365 476 644 661 783 884 1005 1082 1137 1147 1280 1390 1421 1431 1446 2917 2987 2998 3012 3098", "poses_and_their_eV_above_it_on_the_structures_mesh": [["C to 1 Al; C to 1 Al and 1 Ni; N to 1 Al and 1 Ni", 0.0], ["C to 1 Ni; C to 1 Al and 1 Ni; N to 1 Al and 1 Ni", 0.15]], "structure_Å": "C1 0.00 0.00 2.20; H2 -0.02 -1.08 2.36; H3 0.52 0.57 2.98; C4 -0.97 0.58 1.37; N5 -1.29 1.94 1.43; C6 -1.09 2.66 2.70; H7 -1.59 2.11 3.53; H8 -0.03 2.79 2.95; H9 -1.55 3.66 2.61; Al(s) 0.79 -0.13 0.13; Ni(s) -1.82 -0.29 -0.13; Al(s) -2.62 2.27 0.07; Ni(s) 0.01 2.42 -0.16"}, "run_times": ["a search for a fragment's poses with the learned potential PET-MAD (73 atoms): 574 s on 16 vCPUs (AMD EPYC).", "relaxations with a learned potential, and not DFT (73 atoms): 25 s on one shared H100.", "rev-vdW-DF2 relaxation of a slab, 3 runs (64 to 73 atoms): 23 to 92 s each on 16 vCPUs (AMD EPYC).", "rev-vdW-DF2 single point on a slab, with a search for lower electronic states, 3 runs (64 to 73 atoms): 11 to 231 s each on 16 vCPUs (AMD EPYC).", "r²SCAN+rVV10 single point on a slab, with a search for lower electronic states, 2 runs (64 to 73 atoms): 71 to 119 s each on 16 vCPUs (AMD EPYC).", "optB88-vdW single point on a slab, with a search for lower electronic states, 2 runs (64 to 73 atoms): 18 to 44 s each on 16 vCPUs (AMD EPYC).", "RPBE single point on a slab, with a search for lower electronic states, 2 runs (64 to 73 atoms): 17 to 38 s each on 16 vCPUs (AMD EPYC).", "rev-vdW-DF2 force constants of an adsorbate by finite differences in the DFT code, 2 runs (73 atoms): 336 to 373 s each on 16 vCPUs (AMD EPYC)."]}